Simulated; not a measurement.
{"material": "amorphous Fe₇₅B₂₅", "nominal_atomic_percent": {"B": 25.0, "Fe": 75.0}, "how_its_cells_were_made": "The learned potential PET-OMat-S 1.0 cooled 4 melts of about 100 atoms (starting temperature 2300 to 2800 K) at 64 to 77 K/ps, with its pressure corrected to DFT's, to 45% of their starting temperature, and then to 300 K in a few ps. VASP, in r²SCAN at one k-point, with collinear spin from a ferromagnetic start, then relaxed each glass's atoms and volume at 0 K. So fast a quench leaves more disorder than a real glass has, and the composition may really crystallise or unmix.", "cell": "Number 4 of 4. One cell's values scatter about the glass's.", "atoms_in_the_cell": {"B": 26, "Fe": 77}, "structure": {"method": "A learned potential's quench, relaxed in r²SCAN by VASP.", "cubic_cell_side_angstrom": 10.161, "positions_angstrom": {"B": [[2.27, 2.1, 3.76], [0.11, 1.91, 1.26], [8.04, 6.72, 8.74], [10.0, 2.33, 6.15], [3.37, 4.26, 5.93], [4.97, 6.36, 8.65], [5.1, 8.27, 6.21], [7.2, 7.73, 9.99], [5.25, 5.39, 1.23], [1.17, 1.1, 2.77], [2.59, 6.4, 1.01], [4.92, 4.31, 2.71], [0.52, 6.72, 6.41], [1.25, 9.71, 6.58], [0.77, 4.71, 4.16], [6.77, 3.67, 5.61], [10.06, 8.52, 0.11], [3.84, 9.07, 0.31], [3.89, 1.36, 7.32], [0.93, 6.21, 0.37], [7.61, 1.42, 3.6], [7.06, 1.59, 0.04], [8.03, 4.36, 0.54], [6.36, 6.88, 6.07], [0.97, 9.54, 3.1], [3.37, 2.7, 9.98]], "Fe": [[1.13, 10.07, 1.04], [6.92, 5.13, 2.26], [1.55, 3.27, 5.47], [10.15, 4.15, 0.85], [6.57, 3.25, 3.57], [6.33, 7.35, 1.67], [4.87, 9.12, 2.27], [2.89, 6.21, 9.0], [1.83, 4.24, 9.65], [6.34, 7.73, 7.99], [9.28, 0.65, 2.76], [3.69, 7.86, 4.62], [8.22, 2.63, 1.76], [8.1, 7.11, 3.18], [2.94, 4.06, 3.64], [4.12, 8.34, 8.34], [5.34, 3.03, 7.03], [0.81, 9.5, 8.67], [1.75, 1.42, 7.09], [0.42, 3.34, 7.87], [5.4, 0.05, 7.17], [0.16, 6.77, 8.59], [3.46, 4.42, 1.21], [3.23, 9.8, 6.19], [8.79, 4.83, 8.67], [2.66, 8.23, 2.25], [9.85, 4.77, 6.05], [0.82, 0.78, 4.88], [7.33, 0.93, 8.2], [7.14, 9.47, 3.52], [5.1, 4.82, 4.83], [3.73, 2.06, 5.35], [8.6, 0.72, 5.44], [4.44, 2.18, 3.01], [6.38, 1.56, 5.34], [9.65, 0.9, 7.63], [9.77, 8.66, 6.52], [6.47, 0.92, 1.91], [8.99, 0.47, 0.16], [8.31, 8.79, 1.36], [4.42, 7.12, 0.39], [9.11, 4.87, 2.98], [5.07, 1.73, 9.16], [1.22, 1.78, 9.57], [6.56, 5.2, 7.33], [8.88, 6.43, 0.62], [3.92, 0.9, 1.0], [4.25, 6.24, 6.69], [2.12, 7.8, 7.13], [2.24, 5.99, 4.99], [9.36, 8.9, 4.12], [0.44, 2.99, 3.12], [2.02, 8.1, 10.05], [8.72, 2.93, 4.56], [3.06, 3.16, 7.85], [1.38, 5.55, 2.38], [10.0, 6.58, 4.46], [8.56, 8.77, 8.69], [7.53, 5.43, 4.89], [4.6, 4.43, 9.19], [1.85, 5.22, 7.2], [2.95, 0.14, 3.49], [8.99, 2.61, 9.54], [8.47, 6.77, 6.73], [5.72, 3.19, 1.01], [7.25, 8.9, 5.95], [3.1, 0.26, 8.95], [6.83, 3.36, 9.05], [5.92, 7.35, 4.15], [0.27, 7.72, 2.1], [1.45, 8.44, 4.8], [5.09, 9.85, 4.65], [6.62, 5.7, 9.87], [2.19, 2.47, 1.59], [6.05, 9.58, 9.98], [4.07, 6.3, 2.79], [8.13, 2.95, 7.0]]}}, "density": {"method": "The volume that VASP's r²SCAN gave after the learned potential's quench.", "known_error": "Against 31 measured amorphous metals it was 3% high on average, and its root-mean-square error in a change was 9%.", "g_per_cm3": 7.25}}